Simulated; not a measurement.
{"formula": "Hg2CdTe3", "space_group": "Cc", "property": "a calculation that gave no result", "of": {"calculation": "the electrons' response", "settings": {"functional": "hse06"}}, "method": {"name": "the electrons' response in HSE06, for the crystal as relaxed in r²SCAN+rVV10", "program": "dft"}, "caution": "The crystal's structure or ground state is in some doubt; see the notes after the results.", "structure": {"cell": {"a": 7.987, "b": 13.836, "c": 7.992, "beta": 109.48}, "sites": [["Hg", "4a", 0, 0.0832, 0], ["Hg", "4a", 0.0005, 0.25, 0.5005], ["Cd", "4a", -0.0003, 0.4166, 0.9997], ["Te", "4a", 0.3745, 0.4165, 0.1249], ["Te", "4a", 0.3755, 0.0829, 0.1256], ["Te", "4a", 0.3757, 0.2498, 0.6253]], "relaxed_in": "r²SCAN+rVV10", "starting_structure": "a calculated one from the Alexandria database"}, "ground_state": {"method": "r²SCAN+rVV10", "program": "dft", "energy_above_hull_meV_per_atom": 4, "magnetic_order": "none"}, "notes_on_the_results": {"notes": ["The hybrid's run starts from a semilocal one with whole bands filled, and that did not reach self-consistency, as can happen where it has no gap.", "The remaining notes are on the crystal's structure and ground state.", "In r²SCAN+rVV10, a gap as narrow as this crystal's is often half the real one, or less."]}, "run_times": {"this_calculation": ["HSE06 single point (12 atoms, 3×3×3 k-mesh): 66 s on 16 vCPUs (AMD EPYC).", "HSE06 DFPT permittivity and Born charges with their ground state, with its SCF unconverged, 2 runs (12 atoms, 3×3×3 k-mesh): 29 to 54 s each on 32 vCPUs (AMD EPYC).", "Together these used 62 vCPU-minutes."]}}